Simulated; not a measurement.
{"formula": "La0.25Y0.75PtAl", "space_group": "Pnma", "property": "random alloy", "of": {"alloy": "La1-xYxPtAl", "x": 0.75}, "method": {"name": "r²SCAN on a special quasirandom cell of 60 atoms, at 0 K and without the entropy of mixing", "program": "The DFT code, and icet 4.0 for the arrangement", "known_error": "We have no test on such alloys, and in our tests on eight alloys of two metals, the mixing energy missed the measured or fitted one by 17 meV per atom on average, and by 48 in Cu–Au."}, "notes": ["Neither end member was found to have moments, and the cell was calculated without spin.", "The formation energy is relative to double hcp La, hcp Y (ferromagnetic in r²SCAN, unlike the real metal; the moments lower that metal by about 40 meV per Y atom), fcc Pt and fcc Al."], "structure": {"cell": {"a": 7.022, "b": 4.438, "c": 7.758}, "sites": [[{"La": 0.25, "Y": 0.75}, "4c", 0.0285, 0.25, 0.182], ["Pt", "4c", 0.2776, 0.25, 0.8858], ["Al", "4c", 0.144, 0.25, 0.5656]], "relaxed_in": "r²SCAN", "starting_structure": "one between the relaxed LaPtAl and YPtAl, both begun in the structure of LaPtAl, which is a calculated one from the Materials Project"}, "values": {"mixing_energy_meV_per_atom": 9.2, "interaction_parameter_eV_per_shared_site": 0.148, "formation_energy_eV_per_atom": -1.203, "density_g_per_cm3": 8.89, "volume_Å3_per_atom": 20.14, "volume_above_vegards_law_percent": 0.1}, "ground_state": {"method": "r²SCAN", "program": "dft", "energy_above_hull_meV_per_atom": 9}, "notes_on_the_results": {"notes": ["The mixing energy takes the end members on the cell's own k-points, and would be 9.4 meV per atom with them on their usual meshes. In our tests on small cells of metals, the k-points left errors of up to 4 meV per atom in the mixing energy.", "The structure is the supercell's average, in LaPtAl's symmetry, and the atoms lie up to 0.11 Å from its sites. A learned potential took the relaxation's first steps, and DFT finished it."]}, "run_times": {"this_property": ["r²SCAN single point, 8 runs (12 atoms): from 16 s (128 k-points, light settings) to 63 s (128 k-points, spin-polarised, light settings) on 4 vCPUs (AMD EPYC), summing to 5.1 min.", "r²SCAN single point, 3 runs (spin-polarised, light settings): from 12 s (12 atoms, 128 k-points) to 42 s (24 atoms, 64 k-points) on 16 vCPUs (AMD EPYC), summing to 73 s.", "r²SCAN relaxation (12 atoms, 160 k-points, 7 steps): 14 s on 16 vCPUs (AMD EPYC).", "r²SCAN single point with band energies (12 atoms, 168 k-points, bands at 170 k-points): 14 s on 16 vCPUs (AMD EPYC).", "r²SCAN single point with density of states (12 atoms, 64 k-points, 512-point k-mesh for the density of states): 17 s on 16 vCPUs (Intel Xeon).", "r²SCAN+SOC single point with density of states (12 atoms, 64 k-points, 512-point k-mesh for the density of states): 32 s on 16 vCPUs (AMD EPYC).", "The learned potential PET-MAD, first guess at the structure, which DFT may not use (12 atoms): 11 s on 4 vCPUs (AMD EPYC).", "r²SCAN single point, 7 runs (12 atoms): from 9 s (144 k-points, light settings) to 25 s (144 k-points, spin-polarised, light settings) on 4 vCPUs (AMD EPYC), summing to 2.0 min.", "r²SCAN single point, 7 runs: from 8 s (12 atoms, 144 k-points, spin-polarised, light settings) to 2.3 min (60 atoms, 96 k-points) on 16 vCPUs (AMD EPYC), summing to 4.1 min.", "r²SCAN relaxation, 3 runs: from 11 s (12 atoms, 168 k-points, 5 steps) to 3.1 min (60 atoms, 48 k-points, 5 steps) on 16 vCPUs (AMD EPYC), summing to 3.5 min.", "r²SCAN single point with band energies (12 atoms, 180 k-points, bands at 184 k-points): 10 s on 16 vCPUs (AMD EPYC).", "The learned potential PET-MAD, relaxations of the shaken end members, with the choice of their supercell (60 atoms): 29 s on 4 vCPUs (AMD EPYC).", "icet and the learned potential PET-MAD, search for a special quasirandom structure, and its relaxation to start DFT from (60 atoms): 39 s on 4 vCPUs (AMD EPYC).", "Together these used 3.3 vCPU-hours.", "Of these, the runs added for a random alloy's supercell (methods run: r²SCAN, a learned potential) used 3.1 vCPU-hours.", "A calculation may also rest on runs that weren't added for it.", "Its runs, timed or not, include those on its pure end members."]}}